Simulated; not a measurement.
{"formula": "Zn2MoO4(TeO3)", "space_group": "P2_1", "property": "relaxed structure and ground state", "method": {"name": "PBE0", "program": "dft", "in_general": "The crystal is relaxed with density functional theory in a plane-wave PAW code, using PBE0, a hybrid functional with a quarter of exact exchange, with spin. DFT starts from a learned potential's guess (PET-MAD or PET-OMat) where that lies near the starting structure, and from the starting structure too where the guess goes far. A few collinear magnetic orders are tried wherever a moment survives, and the relaxation keeps the starting symmetry unless such an order lowers it. All this is at 0 K, for perfectly ordered crystals, without zero-point energy, spin–orbit coupling, a Hubbard U or long-range dispersion forces. Here r²SCAN relaxes each crystal first and searches its magnetic orders. PBE0 then relaxes it again on a coarser k-mesh, and its energy is corrected to the usual mesh by the change that r²SCAN shows between the two. In HSE06, where we tested it, that leaves an error of about 2 meV per atom in an insulator, and up to 20 in a metal. Where both functionals give a crystal no moments and a gap of over 0.15 eV, and r²SCAN shows that the coarser mesh displaces its structure, that is corrected in the same way."}, "values": {"volume_Å3_per_atom": 14.57, "density_g_per_cm3": 4.83, "formation_energy_eV_per_atom": -1.578, "band_gap_eV": 5.63, "least_direct_gap_eV": 5.63, "magnetic_order": "none"}, "structure": {"cell": {"a": 5.166, "b": 8.617, "c": 7.323, "beta": 100.56}, "sites": [["Zn", "2a", 0.0267, 0, 0.2603], ["Zn", "2a", 0.4427, 0.1696, 0.9784], ["Mo", "2a", 0.4146, 0.6677, 0.4805], ["Te", "2a", 0.0087, 0.8794, 0.8608], ["O", "2a", 0.1878, 0.3406, 0.9522], ["O", "2a", 0.2047, 0.6951, 0.8765], ["O", "2a", 0.2049, 0.5289, 0.5482], ["O", "2a", 0.2506, 0.8445, 0.4413], ["O", "2a", 0.244, 0.9888, 0.0427], ["O", "2a", 0.2969, 0.1868, 0.3463], ["O", "2a", 0.5055, 0.1052, 0.7308]], "relaxed_in": "PBE0", "starting_structure": "a measured one from the Crystallography Open Database", "before_relaxation": {"space_group": "P2_1", "cell": {"a": 5.178, "b": 8.409, "c": 7.241, "beta": 99.35}, "sites": [["Zn", "2a", 0.022, 0, 0.2605], ["Zn", "2a", 0.4488, 0.1796, 0.9894], ["Mo", "2a", 0.4222, 0.6718, 0.4842], ["Te", "2a", 0.0161, 0.8909, 0.855], ["O", "2a", 0.1885, 0.3497, 0.9567], ["O", "2a", 0.2038, 0.6986, 0.8655], ["O", "2a", 0.2233, 0.5185, 0.551], ["O", "2a", 0.2439, 0.848, 0.4499], ["O", "2a", 0.2551, 0.9883, 0.0461], ["O", "2a", 0.2916, 0.1963, 0.3427], ["O", "2a", 0.4939, 0.1125, 0.7319]]}}, "measured": ["Measured at 293 K: a = 5.178 Å, b = 8.409 Å, c = 7.241 Å and β = 99.35° (Nguyen et al., Inorganic Chemistry, 2011; COD 4325287). The relaxed volume is 3.0% larger. In the measured cell, the relaxed fractional coordinates put every atom within 0.16 Å of its measured place."], "notes_on_the_results": {"notes": ["Relaxed Zn₂MoO₄(TeO₃): space group P2_1, 22 atoms in the primitive cell, 14.57 Å³ per atom, 4.83 g/cm³", "Neighbours: Zn1 has 6 O at 2.02 to 2.21 Å [ZnO₆ octahedron, angles 73 to 106°]. Zn2 has 4 O at 1.95 to 1.98 Å [ZnO₄ tetrahedron, angles 100 to 121°]. Mo has 4 O at 1.74 to 1.78 Å [MoO₄ tetrahedron]. Te has 3 O at 1.88 Å [TeO₃ trigonal pyramid]. O1 and O2 have 1 Te at 1.88 Å and 2 Zn (1 at 1.95 to 1.96 and 1 at 2.20 to 2.21 Å). O3, O4, O6 and O7 have 1 Mo at 1.74 to 1.78 Å and 1 Zn at 1.98 to 2.15 Å (Mo–O–Zn 124 to 150°). O5 has 1 Te at 1.88 Å and 2 Zn at 1.97 and 2.11 Å. The shortest Zn–Mo distance is 3.47 Å and Zn–Zn 3.56 Å.", "Formation energy: −1.578 eV per atom, from hcp Zn (space group P6_3/mmc), bcc Mo (space group Im-3m), trigonal Te (space group P3_121) and O₂ molecules.", "Magnetism: no moments.", "r²SCAN had relaxed the crystal to 14.18 Å³ per atom.", "Band gap (PBE0): 5.63 eV, direct, at Γ. On this structure r²SCAN's gap is 3.92 eV, and direct."]}, "run_times": {"this_calculation": ["The learned potential PET-MAD, first guess at the structure, which DFT may not use (22 atoms): 12 s on 4 vCPUs (AMD EPYC).", "r²SCAN single point, 2 runs (22 atoms): 21 s (12 k-points) and 31 s (36 k-points, spin-polarised) on 4 vCPUs.", "r²SCAN single point, 2 runs (22 atoms, 120 k-points): 14 s each on 16 vCPUs (AMD EPYC).", "r²SCAN relaxation (22 atoms, 36 k-points, 7 steps): 17 s on 16 vCPUs (AMD EPYC).", "PBE0 relaxation (22 atoms, 12 k-points, 8 steps): 44 s on 16 vCPUs (AMD EPYC).", "r²SCAN single point with band energies (22 atoms, 36 k-points, bands at 73 k-points): 33 s on 16 vCPUs (Intel Xeon).", "r²SCAN single point with band energies (22 atoms, 36 k-points, bands at 5 k-points): 50 s on 4 vCPUs (Intel Xeon).", "PBE0 single point (22 atoms, 20 k-points): 36 s on 16 vCPUs (Intel Xeon).", "Together these used 50 vCPU-minutes."]}}